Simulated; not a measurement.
{"film": "amorphous InGaZnO₄ of low density (4.75 g/cm³)", "defect": "a proton", "series": "Protons in whole cells of amorphous In–Ga–Zn oxides, from film to film", "method": "Plane-wave PAW DFT in our DFT code, at the one k-point (¼, ¼, ¼) and at the film's own fixed lattice. r²SCAN found the structures, with the middle of a smooth cutoff at 330 eV in the searches and then at 540 eV. HSE06, DD-PBE0 and HISS are single points at those structures, at 510 eV. DD-PBE0 has 1/ε∞ = 0.337 of exact exchange, by the film's calculated ε∞, and HISS is a double range-separated hybrid. An even number of electrons was relaxed without spin, and then tested for a lower magnetic state in r²SCAN, but not in the hybrids. \"HSE06, relaxed\" has each structure converged again in HSE06. The search alone was at the k-point (½, ½, ½). A site is named by the metals about its O in the perfect film. The proton was relaxed from three starts on every O, and from more on the lower ones, with no anneal of the film. The hydride was relaxed in holes throughout the cell, and again about the lowest. A minimum or a hop wasn't kept if its atoms that move over 0.5 Å are 20 or more, and form a chain across the cell, and so join their own images. A glass can relax for good when it's disturbed. So at low or limiting minima the defect was undone and the film relaxed, and any gain of over 0.05 eV was added back there, and at each minimum that is nearer to that film than to the first. That test can miss a gain, so a low site may still owe some of its depth to one. It can also find a gain that a form hadn't taken, which puts that form too high. At −1, H was also searched throughout the cell as a hydroxyl beside two electrons that metals trap, mostly by drawing two metals together as the O between them made way. That search was at (¼, ¼, ¼), and passed over any form whose undoing left the glass itself lower. Each such form has its own correction for images. It had no hops, so how fast it arises is unknown. Hops between those minima were then tried in rounds, the likeliest to carry the flow first, by nudged elastic bands or from guessed saddles, and each saddle was converged and relaxed down both sides. It gets the lesser of their gains, and lies no lower than either. A converged elastic band also joins its own ends, at its top, and a low one that failed to was run longer, with twice the images. A band can step over a narrow saddle or a gain, or pass through a minimum or a hop that spans the cell, and so may join its ends too low. The search paired only minima whose O lie within 3.5 Å in the perfect film, and tried at most two hops between two O. But the film can shift two O together, so a last stage also allowed pairs whose O lie further apart, and any hop that was guessed to be low. It tried those that were likely to lower the way across, in up to six rounds. The long-range barrier is the top of the lowest way that was found from a site to its own periodic image, over the cell's lowest site, without the zero-point energy. The diffusivity D is that of one defect in equilibrium on the whole periodic network, as the mean of three axes. The search aims at the lowest way in any direction, so D is often that of one channel, which repeats from cell to cell. Rates are from harmonic transition-state theory with quantum modes and no thermal expansion, times Skodje and Truhlar's tunnelling factor for a parabolic barrier. A prefactor is one saddle's rate divided by exp(−barrier/kT), so it includes the zero-point energy, which the barrier leaves out. Every method's rate has r²SCAN's prefactor, in which any other mode within 15 cm⁻¹ of zero counts as 15. The modes are the whole cell's, at the search's settings. A site's share of the time includes its vibrations' free energy, and a rate from the lowest site counts only for that site's share. Only the sites and saddles that matter most were converged at 540 eV, and have their own hybrids and modes. The rest keep the search's energies, moved as those moved on average, though a hybrid can reorder them by a few tenths of an eV. A linear fit of ours, of the hybrids' energies to interatomic distances, then picked any further minima of charge +1 that a hybrid might put under the lowest, and up to three of those were converged too. One was passed over if it lay in another relaxed film, or if its own or a neighbour's undoing showed a gain in r²SCAN, or by that fit one of over half its depth in a hybrid. No value is the fit's. It also picked saddles to converge, where their assumed heights made a hybrid's way across seem too low or too high. A step's free energy is never taken as lower than that of either end. Where unconverged minima more than halved D in that way, the weightiest were converged too. A missed hop would make D too low, and a missed deeper site too high. A real film also has rarer and deeper sites than one cell, and other defects that trap, so fewer defects should move more slowly there. A formation energy has the Fermi level at the same method's conduction edge, with the atoms at rest, counts O from ½O₂ and H from ½H₂, and has Kumagai and Oba's correction for a charge's images, as the mean over the cell's converged structures at that charge. The level is the Fermi level at which the lowest forms that were found at the two charges tie, wherever they lie in the cell. It's counted from that edge, so one in the gap is negative. D at the edge is for the Fermi level at the conduction edge, if the proton freely becomes the cell's lowest hydride or, where that was searched, its lowest hydroxyl beside two trapped electrons, which are assumed not to move. It counts H's own three modes in each. A hydride can in fact hop, which may raise it by several decades where the (+1/−1) level is in the gap, while a lower form at −1 would lower it. In, Ga and Zn count as bonded to O within 2.65, 2.35 and 2.5 Å, and to H within 2.45, 2.2 and 2.25. A bond to O is broken or made if it passes that by 0.15 Å on both sides.", "film's_making": "The film is modelled by 8 cubic, periodic and stoichiometric cells of 168 atoms, with no surface and no hydrogen of their own. A learned potential cooled each from a melt, at 10 K/ps from 1,900 to 700 K, in a swollen box that it then released, which left it less dense, with wider voids. r²SCAN relaxed the cells to zero pressure, though a cube keeps a shear stress of about 1 GPa, and aged them: it put a vacancy (neutral, and +2) or a proton at each O, or a hydride beside each metal atom, relaxed, undid that and relaxed again, and kept any form that was over 0.04 eV lower with no O–O or metal–metal bond. A wider search can still find lower ones. A sputtered or ALD film isn't made so, and its structure may differ.", "known_errors": "In six cells of different compositions, r²SCAN's search went on with more starts at every O and about 70% more hops, but within its limits on which minima it pairs. That moved the barrier by at most 0.04 eV (3%), and D at 300 °C by at most 0.4 of a decade. An anneal by a learned potential, of 32 ps at up to 900 K, then led to a deeper site in two, by 0.12 and 0.18 eV (9 and 15% of the barrier, and about a decade in D), or in all six, by up to 0.5, if changes that span the cell count. In 14 cells the lowest site and the two weightiest saddles were converged again in a cell eight times as large, in r²SCAN at the lower cutoff and with no new search. The heights of 27 saddles moved by 0.12 eV (root mean square; 9% of the mean barrier), and by up to 0.3, while 1 didn't converge. None of those cells was of lowered density. Some of a site's depth in a hybrid may be a gain of the film's that r²SCAN lacks. The remaining tests were of single hops in such films. At the full cutoff and with opposite finite differences, 12 hops' r²SCAN prefactors moved by 0.08 of a decade (root mean square; 20%), but the harmonic approximation itself wasn't tested. At the same structures, 31 r²SCAN barriers differed in VASP by 0.05 eV (root mean square; 6%). Against the RPA at the same structures, 36 barriers of defects with H were on average 12% lower in r²SCAN, and 7 to 8% in HSE06 and DD-PBE0, while HISS's scattered by 12%. For 24 of bare vacancies, the root mean square difference was 5% in HSE06 and DD-PBE0, 10% in r²SCAN and 14% in HISS.", "lab_check": "For H⁺ in crystalline In₂O₃, HSE06's diffusivity at 450 °C was 6 times the measured one, within our bar of 30 times, but its activation energy was 44% (0.21 eV) too high, which misses our bar of 25%. In amorphous InGaZnO₄, HSE06's diffusivity (a geometric mean of eight cells) was off from four measured ones by a factor of 12 (from the logarithms' root mean square), within the bar of 30, being about 12 times too low at 100 °C and 19 times too high at 400. Its activation energy was 54% (0.44 eV) over the slope through those four, which misses the bar of 25%, and the other methods' were 46 to 68% over. The search was widened after the first comparison, in which HSE06 had a factor of 14 and 61%. The four are from one study, by way of a later paper's figure, of films rich in H whose ratio we took to be 1:1:1, and don't lie on one line: deuterium's slope up to 200 °C is 0.89 eV, and H's from 300 °C is 1.29. In crystalline ZnO, where we set no bar as measured slopes disagree, HSE06's diffusivity at 300 °C was about 85 times two measured ones, which traps may lower. Models of films' anneals and transistors' drift that were built on like calculations have missed their tests against measurements.", "cell": {"name": "cell 7", "atoms": "In24 Ga24 Zn24 O96", "side_Å": 13.74, "film's_density_g/cm³": 4.75, "defects_per_cm³": "4e+20"}, "search": "432 relaxations and 386 tried hops (26 of them in the last stage) gave 302 minima and 326 saddles that were kept. Of those, 3 sites and 16 tops were converged at 540 eV and kept, which in r²SCAN at 300 °C have 100% of the defect's time and 85% of the resistance. The main ones are given.", "lowest_sites": [{"site": "O 120 (GaZn2)", "hydrogen": [{"nearest_O_Å": 0.966, "next_O_Å": 2.38, "between_those_O_Å": 3.22, "nearest_O's_metals": "Ga at 1.81 Å (4 O), Zn at 1.98 Å (4 O)", "Bader_charge_e": 0.62}], "film's_change": {"furthest_move": "Zn by 1.18 Å", "move_over_0.5_Å": "1 Zn and 3 O", "bonds_broken": "1 In–O and 1 Zn–O", "bonds_made": "2 Zn–O"}, "over_the_lowest_eV": {"r²SCAN": 0.0, "HSE06": 0.0, "DD-PBE0": 0.0, "HISS": 0.0, "HSE06, relaxed": 0.0}, "share_of_the_defect's_time_in_r²SCAN": {"100 °C": "97%", "400 °C": "82%"}}, {"site": "O 120 (GaZn2)", "hydrogen": [{"nearest_O_Å": 0.966, "next_O_Å": 2.48, "between_those_O_Å": 3.32, "nearest_O's_metals": "Ga at 1.82 Å (4 O), Zn at 1.98 Å (4 O)", "Bader_charge_e": 0.61}], "film's_change": {"furthest_move": "Zn by 1.08 Å", "move_over_0.5_Å": "1 Zn and 1 O", "bonds_broken": "1 Zn–O", "bonds_made": "1 Zn–O"}, "over_the_lowest_eV": {"r²SCAN": 0.13, "HSE06": 0.14, "DD-PBE0": 0.15, "HISS": 0.15, "HSE06, relaxed": 0.0}, "share_of_the_defect's_time_in_r²SCAN": {"100 °C": "3%", "400 °C": "17%"}, "notes": ["Converging it again in HSE06 moved an atom by 0.6 Å, to the same structure as another site, so the two count once in relaxed HSE06."]}], "lowest_way_across_in_r²SCAN": {"steps": 19, "sites": "O 113 (InZn2), O 153 (In2Zn), O 140 (In2Ga), O 120 (GaZn2), O 100 (GaZn2), O 84 (InZn2), O 92 (InGaZn), O 113 (InZn2)"}, "limiting_steps": [{"step": "the proton moves to another O, with its O–H bond whole at the top", "top": "a saddle", "sites": ["InGaZn", "InZn2"], "H_moves_Å": 1.17, "film's_change": {"furthest_move": "O by 0.96 Å", "move_over_0.5_Å": "2 O and 1 In", "bonds_broken": "1 In–O", "bonds_made": "1 In–O and 1 Zn–O"}, "hydrogen": [{"nearest_O_Å": 1.02, "next_O_Å": 1.55, "between_those_O_Å": 2.47, "nearest_O's_metals": "Ga at 1.85 Å (4 O), In at 2.09 Å (5 O)", "Bader_charge_e": 0.63}], "atoms_within_3.5_Å_of_the_moving_H_xyz": "H 0.00 0.00 0.00; O 0.61 0.81 -0.02; O -0.10 -1.55 0.02; In 2.19 -0.37 -0.73; Zn -0.70 -1.49 1.75; Ga -0.27 2.38 -0.46; O -1.95 2.33 0.37; Zn -0.92 -2.69 -1.16; O -2.48 -0.70 1.91; O -0.24 2.44 -2.29; Zn 0.75 1.10 -3.19; O 2.10 -2.28 -1.57", "imaginary_wavenumber_cm⁻¹": 55, "over_the_lowest_site_eV": {"r²SCAN": 1.24, "HSE06": 1.39, "DD-PBE0": 1.42, "HISS": 1.51, "HSE06, relaxed": 1.39}, "prefactor_from_r²SCAN's_lowest_site_THz": {"100 °C": 5.1, "200 °C": 4.4, "300 °C": 3.9, "400 °C": 3.5}, "share_of_the_network's_resistance_in_r²SCAN": {"100 °C": "58%", "400 °C": "23%"}, "sets_the_barrier_in": ["r²SCAN", "HSE06", "DD-PBE0", "HISS", "HSE06, relaxed"]}, {"step": "the film rearranges about the defect", "top": "a saddle", "sites": ["InZn2"], "H_moves_Å": 0.8, "film's_change": {"furthest_move": "Zn by 1.29 Å", "move_over_0.5_Å": "1 Zn and 1 O", "bonds_broken": "1 Zn–O", "bonds_made": "1 Zn–O"}, "hydrogen": [{"nearest_O_Å": 1.003, "next_O_Å": 1.8, "between_those_O_Å": 2.68, "nearest_O's_metals": "Zn at 1.89 Å (3 O), Zn at 2.10 Å (3 O), In at 2.34 Å (5 O)", "Bader_charge_e": 0.63}], "atoms_within_3.5_Å_of_the_moving_H_xyz": "H 0.00 0.00 0.00; O 0.12 0.13 -0.99; O -0.25 0.86 1.57; Zn -0.81 1.97 -0.62; Zn -0.15 -1.33 -2.17; In 2.05 1.36 -1.44; O 2.86 -0.66 -0.67; In 0.23 -0.55 2.97; O -0.44 -2.28 1.95; O -2.42 1.91 0.17; O 0.67 2.88 -1.32; Ga 2.73 -1.79 0.88; O 2.24 -1.00 2.43; In -2.05 1.66 2.23", "imaginary_wavenumber_cm⁻¹": 61, "over_the_lowest_site_eV": {"r²SCAN": 1.16, "HSE06": 1.24, "DD-PBE0": 1.27, "HISS": 1.32, "HSE06, relaxed": 1.25}, "prefactor_from_r²SCAN's_lowest_site_THz": {"100 °C": 4.4, "200 °C": 4.2, "300 °C": 3.9, "400 °C": 3.7}, "share_of_the_network's_resistance_in_r²SCAN": {"100 °C": "7%", "400 °C": "12%"}}, {"step": "the proton moves to another O", "top": "a saddle", "sites": ["In2Ga", "In3Ga"], "H_moves_Å": 2.05, "film's_change": {"furthest_move": "O by 0.91 Å", "move_over_0.5_Å": "3 O and 1 In", "bonds_broken": "1 In–O", "bonds_made": "2 In–O and 1 Zn–O"}, "hydrogen": [{"nearest_O_Å": 1.194, "next_O_Å": 1.21, "between_those_O_Å": 2.35, "nearest_O's_metals": "Ga at 1.85 Å (4 O), In at 2.09 Å (5 O)", "Bader_charge_e": 0.62}], "atoms_within_3.5_Å_of_the_moving_H_xyz": "H 0.00 0.00 0.00; O 0.52 0.81 -0.71; O -0.86 -0.77 0.35; In -1.30 1.82 -0.58; In -0.05 -2.01 -1.14; O 1.54 -2.22 0.15; Zn 2.44 -0.97 1.13; Ga 1.72 1.13 -2.08; O -1.48 2.17 1.38; In -1.72 -1.59 2.01; O -3.23 0.77 -0.42; O -2.01 -1.70 -2.09; Ga -3.16 -1.00 -0.83", "imaginary_wavenumber_cm⁻¹": 750, "over_the_lowest_site_eV": {"r²SCAN": 1.39, "HSE06": 1.42, "DD-PBE0": 1.44, "HISS": 1.48, "HSE06, relaxed": 1.42}, "prefactor_from_r²SCAN's_lowest_site_THz": {"100 °C": 190.0, "200 °C": 86.0, "300 °C": 52.0, "400 °C": 36.0}, "share_of_the_network's_resistance_in_r²SCAN": {"100 °C": "11%", "400 °C": "7%"}}], "long-range_barrier_eV": {"r²SCAN": 1.24, "HSE06": 1.39, "DD-PBE0": 1.42, "HISS": 1.51, "HSE06, relaxed": 1.39}, "its_range_across_methods": {"eV": 0.27, "percent_of_their_mean": 19}, "that_barrier_plus_the_lowest_site's_formation_energy_eV": {"r²SCAN": 0.06, "HSE06": 0.35, "DD-PBE0": 0.97, "HISS": 0.74, "HSE06, relaxed": 0.38}, "level_(+1/−1)_between_the_lowest_forms,_with_H⁻_alone_at_−1,_from_the_conduction_edge_eV": {"r²SCAN": 0.8, "HSE06": 0.64, "DD-PBE0": 0.01, "HISS": 0.3, "HSE06, relaxed": 0.6}, "that_level_with_the_lower_of_H⁻_and_a_hydroxyl_beside_two_trapped_electrons_eV": {"r²SCAN": 0.2, "HSE06": 0.06, "DD-PBE0": -0.53, "HISS": -0.21, "HSE06, relaxed": 0.02}, "methods_agree_on_that_one's_sign": false, "diffusivity": {"100 °C": {"log10_of_D_in_cm²/s": {"r²SCAN": -18.3, "HSE06": -19.5, "DD-PBE0": -19.9, "HISS": -20.8, "HSE06, relaxed": -19.5}, "range_in_decades": 2.5, "log10_of_D_at_the_edge": {"r²SCAN": -18.3, "HSE06": -19.5, "DD-PBE0": -34.2, "HISS": -26.5, "HSE06, relaxed": -19.6}, "proton's_over_deuteron's_in_r²SCAN": 1.6}, "200 °C": {"log10_of_D_in_cm²/s": {"r²SCAN": -14.9, "HSE06": -15.8, "DD-PBE0": -16.1, "HISS": -16.8, "HSE06, relaxed": -15.8}, "range_in_decades": 2.0, "log10_of_D_at_the_edge": {"r²SCAN": -14.9, "HSE06": -15.8, "DD-PBE0": -27.4, "HISS": -21.3, "HSE06, relaxed": -15.9}, "proton's_over_deuteron's_in_r²SCAN": 1.6}, "300 °C": {"log10_of_D_in_cm²/s": {"r²SCAN": -12.6, "DD-PBE0": -13.7, "HISS": -14.2, "HSE06, relaxed": -13.3}, "range_in_decades": 1.6, "log10_of_D_at_the_edge": {"r²SCAN": -12.6}, "proton's_over_deuteron's_in_r²SCAN": 1.6}, "400 °C": {"log10_of_D_in_cm²/s": {"r²SCAN": -11.1, "HSE06": -11.7, "DD-PBE0": -11.9, "HISS": -12.4, "HSE06, relaxed": -11.6}, "range_in_decades": 1.3, "log10_of_D_at_the_edge": {"r²SCAN": -11.1, "HSE06": -11.7, "DD-PBE0": -19.8, "HISS": -15.5, "HSE06, relaxed": -11.8}, "proton's_over_deuteron's_in_r²SCAN": 1.5}}, "Arrhenius_fit_of_D": {"activation_energy_eV": {"r²SCAN": 1.2, "HSE06": 1.3, "DD-PBE0": 1.33, "HISS": 1.4, "HSE06, relaxed": 1.31}, "log10_of_D0_in_cm²/s": {"r²SCAN": -2.1, "HSE06": -1.9, "DD-PBE0": -1.9, "HISS": -2.0, "HSE06, relaxed": -1.8}}, "notes": ["The defect was undone at 59 minima of charge +1, and the film gained under 0.05 eV at each."], "run_times": ["rough r²SCAN relaxations of a search, in our DFT code, 22 runs (168 atoms): 31 to 173 s each on 8 vCPUs (AMD EPYC, Intel Xeon).", "rough r²SCAN searches for saddles, from guesses or nudged elastic bands, with their descents, in our DFT code, 89 runs (169 atoms): 26 to 127 s each on one H200.", "rough r²SCAN searches for saddles, from guesses or nudged elastic bands, with their descents, in our DFT code, 31 runs (169 atoms): 33 to 132 s each on one H100.", "rough r²SCAN relaxations of a search, in our DFT code, 36 runs (168 atoms): 7 to 14 s each on one H200.", "rough r²SCAN relaxations of a search, in our DFT code, 7 runs (168 atoms): 8 to 13 s each on one H100.", "rough r²SCAN searches for saddles, from guesses or nudged elastic bands, with their descents, in our DFT code, 26 runs (169 atoms): 62 to 876 s each on 8 vCPUs (AMD EPYC, Intel Xeon).", "r²SCAN relaxation and single point, in our DFT code, 3 runs (169 atoms): 14 to 16 s each on one H200.", "single points in HSE06, DD-PBE0, HISS, with the search for lower states, in our DFT code, 7 runs (169 atoms): 40 to 63 s each on one H200.", "HSE06 relaxation and single point, in our DFT code, 2 runs (169 atoms): 26 to 28 s each on one H100.", "the whole cell's rough r²SCAN force constants, by finite differences, in our DFT code, 7 runs (169 atoms): 143 to 362 s each on one H200.", "HSE06 relaxation and single point, in our DFT code (169 atoms): 25 s on one H200.", "single points in HSE06, DD-PBE0, HISS, with the search for lower states, in our DFT code, 12 runs (169 atoms): 42 to 67 s each on one H100.", "r²SCAN saddle search and single point, in our DFT code, 6 runs (169 atoms): 15 to 22 s each on one H200.", "HSE06 saddle search and single point, in our DFT code, 7 runs (169 atoms): 35 to 45 s each on one H200.", "the whole cell's rough r²SCAN force constants, by finite differences, in our DFT code, 12 runs (169 atoms): 153 to 209 s each on one H100.", "r²SCAN saddle search and single point, in our DFT code (169 atoms): 18 s on one H100.", "the molecule H₂ in each method, in our DFT code (2 atoms): 55 s on one H200.", "r²SCAN saddle search and single point, in our DFT code, 9 runs (169 atoms): 281 to 643 s each on 8 vCPUs (AMD EPYC, Intel Xeon).", "HSE06 saddle search and single point, in our DFT code, 9 runs (169 atoms): 38 to 49 s each on one H100."]}